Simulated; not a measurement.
{"series": "Guests put into the same voids of amorphous Ru₄₆W₂₈N₂₆, in which only the guest changes", "guest": "Ru", "host": "amorphous Ru₄₆W₂₈N₂₆", "what": "One extra Ru atom, put in turn into each cell's roomiest void and the roomiest that lies 4.5 Å or more from that, and the lowest way that was found out of the place in which it comes to rest. That can be the site of a host atom, which it has pushed away. These are single hops, often uphill or with neighbours moving too, and not a path across the film.", "method": "Plane-wave PAW DFT in our DFT code, in neutral cells at the host's own lattice, with a Gaussian smearing of 0.1 eV and no vibrational terms. r²SCAN relaxed the atoms to about 0.025 eV/Å, and ran climbing-image elastic bands to 0.06, at the one k-point (¼, ¼, ¼) and without the program's default test that a top has only one unstable direction. Its energies are single points with a search for lower electronic states, on a shifted 2×2×2 mesh, with a smooth cutoff centred on 510 eV, and are extrapolated to no smearing. PBEsol and RPBE have the same structures, scaled to the host's volume in that functional, with no relaxation or search of their own, so a very low barrier can come out negative. They start from r²SCAN's state, or for a foreign guest from V to Ni afresh, with a moment on it.", "search": "The learned potential PET-MAD-S 1.6 let the guest fall, up to six times, to any lower state that it found within 2 Å or behind a barrier under 0.3 eV. It then pulled it in up to 16 directions until it rested in a well 2 Å or more away, and relaxed up to six of those paths. r²SCAN ran up to four of the lowest. From r²SCAN's start, another learned potential then made bands to up to 32 points around the guest, and r²SCAN ran up to three of the lowest. Where r²SCAN met a lower start, both searches proposed again from there, for up to six rounds in all. r²SCAN's lowest band from the last start that moves the guest 1.8 Å or more is given, with any that ends in a well preferred. In 1 of the voids a like guest's result pointed to a much lower path or site, so its path, or its whole structure with this guest in its place, was tried too, with more rounds from any lower start. ", "definitions": "The solution energy is the cell's with the guest, less the host's and that of an atom of the guest's element. Where the host relaxed to a lower state once the guest was taken out, that state is the reference (host_settled_by_eV). The barrier is the path's top over its start, and the top over the element is the sum of those two. Any settling of the glass along the path counts in its top and end. Where the guest's resting place includes the chief moves of a still lower state, which the same cell reached once a guest was taken out in another run, that one is the reference (host_settled_in_another_run_by_eV). An element's reference is its crystal, relaxed in each functional: hexagonal close-packed Ru. A rate is (kT/h) exp(−barrier/kT), with that prefactor assumed, for a guest that is already at the start. It ignores the hop back, and so is no rate of diffusion. Neighbours lie within 0.45 Å of the sum of the two covalent radii. Charges and volumes are Bader's, and are null where the program warned of unstable basins at or beside the guest, and for Be, whose charges proved erratic. Moments are Hirshfeld's, and in a host that is otherwise no magnet a small one on the cell alone may be an artefact. atoms_near lists those within 3.6 Å of the guest, by their x, y and z from it in Å. band is at the one k-point, and gives each image's distance of the guest from its start in Å, and its energy in eV. Of the other bands, an unfinished one was usually stopped as too high, so its top is no saddle, and one to no well ends under 0.05 eV below its top. band's_warnings are the program's own codes. estimated_change_at_a_relaxed_volume_eV comes from the pressures and the bulk modulus, and isn't included in any value.", "lab_check": "This missed its check. It rests on three loose measurements of Cu's activation energy, with a mark of 25% on average. The last probably includes the energy of solution, and our mean top over the element is 58% under it. We found no value that we could use for amorphous Ta–N, Ta–Si–N, Ti–Si–N, W–N or a carbide. In 32 scored cases in metallic glasses the same barrier was on average 53% off, and too low in all. So these single hops' barriers and rates shouldn't be taken for those of long-range diffusion. No solution energy was checked.", "known_errors": "Sites differ, so in nitrides and carbides a case's mean solution energy has a standard error of about 0.24 eV (34% of its typical size), and its mean barrier one of 0.23 eV (18%). In other hosts those are 0.16 eV (26%) and 0.18 eV (16%). A missed path leaves a barrier too high, and a missed site leaves a solution energy too high and usually its barrier too low. A settling of the glass that no run exposed counts as binding, and leaves a solution energy too low. The later rounds of the search lowered the first round's top by over 0.1 eV in 161 of 791 voids. In 5% of hops the motion across the top is chiefly the host's, so the barrier of the guest's own step may differ. In 15 cases, a search twice as hard from another seed moved 90 solution energies by a mean of 0.24 eV (31% of their mean size): 22 down and 14 up by over 0.1 eV, and at worst by 2.0. It moved 88 barriers by a mean of 0.29 eV (22% of their mean size): 22 down and 24 up by over 0.1 eV, and at worst by 2.5. It moved those 15 cases' mean barriers by a mean of 0.16 eV (12% of their mean size). Going from the one k-point to the mesh moved 1309 barriers of voids and vacancies by a mean of 0.05 eV (5% of their mean size), and a 3×3×3 mesh then moved 16 voids' barriers by a mean of 0.02 eV (1% of their mean size). VASP's r²SCAN, on the same structures, differed from 23 barriers by a mean of 0.005 eV (0.5% of their mean size). The test of a top's order left 13 voids' barriers unchanged, 12 of them in metallic glasses. Three more, in trial cells of nitrides, gave no comparison, as the repeat found a lower start. No larger cell was tried.", "the_host": {"cells": "3 periodic cells with no surface, chosen from four or five for a low energy and no strong Bragg peak, though so small a cell can be partly ordered or demixed. Learned potentials quenched them from the melt (NEP89, under 1 GPa, at about 9 and 30 K/ps; PET-MAD-S 1.6 at about 200 K/ps), with springs to keep hot anions from pairing. The learned PET-MAD-S 1.6 annealed each briefly and kept whichever of 400 or more local disturbances, swaps of unlike atoms among them, lowered it, and r²SCAN relaxed it to about zero stress. Such a glass can still settle further, and a deposited film can be more porous, less pure or crystalline.", "atoms_in_a_cell": {"N": 28, "Ru": 50, "W": 30}, "in_r²SCAN_without_spin": {"density_g_cm3": 13.04, "one_cell's_rough_bulk_modulus_GPa": 260, "states_at_the_Fermi_level_per_eV_and_atom": 0.58, "mean_Bader_charges_e": {"N": -1.32, "Ru": -0.07}}}, "over_the_voids": {"solution_energy_eV": {"count": 6, "mean": {"r²SCAN": 0.78, "PBEsol": 0.59, "RPBE": 0.88}, "r²SCAN's_range": [-0.31, 1.6], "r²SCAN's_standard_error": 0.27, "methods'_agreement_beyond_0.05_eV": {"on_each_member's_sign": {"agree": 6, "disagree": 0}, "on_each_pair's_order": {"agree": 14, "disagree": 1}}}, "barrier_eV": {"count": 6, "mean": {"r²SCAN": 1.17, "PBEsol": 1.28, "RPBE": 1.09}, "r²SCAN's_range": [0.57, 1.97], "r²SCAN's_standard_error": 0.22, "methods'_agreement_beyond_0.05_eV": {"on_each_member's_sign": {"agree": 6, "disagree": 0}, "on_each_pair's_order": {"agree": 14, "disagree": 0, "too_close_to_tell": 1}}}, "top_over_the_element_eV": {"count": 6, "mean": {"r²SCAN": 1.94, "PBEsol": 1.87, "RPBE": 1.98}, "r²SCAN's_range": [1.63, 2.49], "r²SCAN's_standard_error": 0.14, "methods'_agreement_beyond_0.05_eV": {"on_each_member's_sign": {"agree": 6, "disagree": 0}, "on_each_pair's_order": {"agree": 11, "disagree": 2, "too_close_to_tell": 2}}}}, "voids": [{"cell": 1, "solution_energy_eV": {"r²SCAN": 0.43, "PBEsol": 0.33, "RPBE": 0.59}, "barrier_eV": {"r²SCAN": 1.51, "PBEsol": 1.62, "RPBE": 1.45}, "top_over_the_element_eV": {"r²SCAN": 1.95, "PBEsol": 1.95, "RPBE": 2.05}, "end_over_start_eV": {"r²SCAN": 1.22, "PBEsol": 1.23, "RPBE": 1.08}, "log10_of_the_hop's_rate_per_s": {"100 °C": {"r²SCAN": -7.6, "PBEsol": -9.0, "RPBE": -6.7, "spread": 2.3}, "400 °C": {"r²SCAN": 1.8, "PBEsol": 1.0, "RPBE": 2.3, "spread": 1.3}}, "in_r²SCAN": {"start's_distance_from_the_void_Å": 1.5, "at_the_start": {"neighbours": {"N": {"count": 2, "shortest_Å": 2.08, "mean_Å": 2.1}, "Ru": {"count": 4, "shortest_Å": 2.61, "mean_Å": 2.85}, "W": {"count": 5, "shortest_Å": 2.64, "mean_Å": 2.96}}, "charge_e": 0.12, "volume_Å³": 16.7, "moment_μB": 0.0}, "host_atoms_displaced_over_1_Å_at_the_start": {"N": 1}, "rise_in_the_cell's_pressure_on_insertion_GPa": 1.76, "estimated_change_at_a_relaxed_volume_eV": {"solution_energy": -0.05, "barrier": -0.01}, "at_the_top": {"neighbours": {"N": {"count": 2, "shortest_Å": 1.97, "mean_Å": 2.17}, "Ru": {"count": 3, "shortest_Å": 2.39, "mean_Å": 2.62}, "W": {"count": 3, "shortest_Å": 2.7, "mean_Å": 2.88}}, "charge_e": 0.28, "volume_Å³": 16.2, "moment_μB": 0.0, "atoms_near": "N -0.08 -1.36 -1.43; N -2.01 0.46 -1.14; Ru -0.89 1.71 1.41; Ru 0.25 -2.69 0.06; W 2.39 -0.96 0.83; W -2.09 -1.53 -0.93; Ru 0.45 -0.07 2.74; N 0.67 2.07 -1.88; N 2.11 0.63 1.87; W -1.29 1.96 -2.13; N 2.11 -2.36 -0.72; Ru -0.97 -2.13 2.49; W -3.49 0.70 0.21; W 0.81 3.46 -0.46"}, "moving_most_across_the_top": "the guest", "at_the_end": {"neighbours": {"N": {"count": 2, "shortest_Å": 2.11, "mean_Å": 2.12}, "Ru": {"count": 7, "shortest_Å": 2.54, "mean_Å": 2.72}, "W": {"count": 3, "shortest_Å": 2.57, "mean_Å": 3.05}}, "charge_e": 0.22, "volume_Å³": 14.8, "moment_μB": 0.0}, "jump_Å": 3.26, "neighbours_left_behind": 8, "other_atoms_that_moved_over_1_Å": [], "band": [[0.0, 0.0], [0.1, 0.38], [0.4, 0.55], [0.8, 0.44], [1.1, 0.64], [1.8], [2.4, 0.99], [2.5, 0.91], [2.6, 1.23], [3.0, 1.27], [3.3, 1.12]], "band's_warnings": ["neb_end_point"], "other_bands'_tops_eV": ["1.64", "1.64 (unfinished)", "2.15 (unfinished)"], "moved_with_spin": false, "rise_in_the_cell's_pressure_from_start_to_top_GPa": 0.11}}, {"cell": 1, "solution_energy_eV": {"r²SCAN": 0.71, "PBEsol": 0.55, "RPBE": 0.9}, "barrier_eV": {"r²SCAN": 0.91, "PBEsol": 1.0, "RPBE": 0.85}, "top_over_the_element_eV": {"r²SCAN": 1.63, "PBEsol": 1.56, "RPBE": 1.75}, "end_over_start_eV": {"r²SCAN": -0.24, "PBEsol": -0.34, "RPBE": -0.28}, "log10_of_the_hop's_rate_per_s": {"100 °C": {"r²SCAN": 0.6, "PBEsol": -0.7, "RPBE": 1.5, "spread": 2.2}, "400 °C": {"r²SCAN": 6.3, "PBEsol": 5.6, "RPBE": 6.8, "spread": 1.2}}, "in_r²SCAN": {"start's_distance_from_the_void_Å": 0.7, "at_the_start": {"neighbours": {"N": {"count": 3, "shortest_Å": 1.99, "mean_Å": 2.04}, "Ru": {"count": 4, "shortest_Å": 2.47, "mean_Å": 2.75}, "W": {"count": 5, "shortest_Å": 2.95, "mean_Å": 3.23}}, "charge_e": 0.57, "volume_Å³": 14.7, "moment_μB": 0.0, "atoms_near": "N -0.74 -0.76 -1.68; N 1.22 -1.63 -0.10; N 0.43 0.33 2.01; Ru 0.98 2.19 -0.58; Ru -1.54 0.46 2.13; N -2.67 0.55 0.48; Ru -1.04 1.14 -2.40; W -2.60 -0.92 -1.03; Ru 0.90 -0.46 -2.84; W -2.10 2.27 -0.41; W 2.04 1.26 2.22; W 3.09 -1.13 -0.40; N 0.40 -2.29 2.58; N -2.65 -2.15 0.75; W 1.06 -3.18 1.03; N 3.36 0.39 0.91; N 1.70 2.86 1.22"}, "host_atoms_displaced_over_1_Å_at_the_start": {}, "rise_in_the_cell's_pressure_on_insertion_GPa": 0.83, "estimated_change_at_a_relaxed_volume_eV": {"solution_energy": -0.01, "barrier": 0.0}, "at_the_top": {"neighbours": {"N": {"count": 2, "shortest_Å": 1.95, "mean_Å": 2.25}, "Ru": {"count": 5, "shortest_Å": 2.56, "mean_Å": 2.83}, "W": {"count": 3, "shortest_Å": 2.71, "mean_Å": 3.11}}, "charge_e": 0.36, "volume_Å³": 16.6, "moment_μB": 0.0, "atoms_near": "N -0.78 -1.31 -1.21; N 0.30 -0.28 2.53; Ru 2.36 0.96 -0.22; Ru -1.27 0.31 -2.30; W -2.29 1.43 -0.27; Ru -1.60 -0.36 2.22; N 1.22 -2.52 -0.02; N -2.74 -0.36 0.60; N 1.53 2.03 1.38; Ru 0.67 -1.33 -2.58; Ru 1.45 1.13 -2.63; W 2.00 0.50 2.50; W -2.69 -1.82 -0.93; N 3.24 -0.48 1.08; N -1.66 2.98 0.67; W -0.26 2.96 -2.00"}, "moving_most_across_the_top": "the guest", "at_the_end": {"neighbours": {"N": {"count": 3, "shortest_Å": 1.93, "mean_Å": 2.07}, "Ru": {"count": 4, "shortest_Å": 2.53, "mean_Å": 2.94}, "W": {"count": 5, "shortest_Å": 2.71, "mean_Å": 2.94}}, "charge_e": 0.38, "volume_Å³": 16.1, "moment_μB": 0.0}, "jump_Å": 2.95, "neighbours_left_behind": 7, "other_atoms_that_moved_over_1_Å": ["Ru 1.5"], "band": [[0.0, 0.0], [0.4, 0.47], [0.9, 0.96], [1.5, 0.19], [1.5, 0.09], [1.6, 0.3], [2.4, 0.03], [2.4, 0.09], [2.8, -0.11], [2.9, -0.27], [3.0, -0.18]], "band's_warnings": ["neb_end_point"], "other_bands'_tops_eV": ["0.96", "1.03", "1.34", "1.50 (unfinished)", "1.62 (unfinished)"], "moved_with_spin": false, "rise_in_the_cell's_pressure_from_start_to_top_GPa": 0.06}}, {"cell": 2, "took_the_site_of_a_host_atom": "W", "doubts": ["Some of these results are doubtful; see the notes after them."], "solution_energy_eV": {"r²SCAN": 1.6, "PBEsol": 1.42, "RPBE": 1.59}, "barrier_eV": {"r²SCAN": 0.57, "PBEsol": 0.5, "RPBE": 0.5}, "top_over_the_element_eV": {"r²SCAN": 2.17, "PBEsol": 1.92, "RPBE": 2.09}, "end_over_start_eV": {"r²SCAN": 0.58, "PBEsol": 0.45, "RPBE": 0.55}, "log10_of_the_hop's_rate_per_s": {"100 °C": {"r²SCAN": 5.2, "PBEsol": 6.2, "RPBE": 6.1, "spread": 1.0}, "400 °C": {"r²SCAN": 8.9, "PBEsol": 9.4, "RPBE": 9.4, "spread": 0.5}}, "in_r²SCAN": {"start's_distance_from_the_void_Å": 2.5, "at_the_start": {"neighbours": {"N": {"count": 3, "shortest_Å": 2.0, "mean_Å": 2.14}, "Ru": {"count": 5, "shortest_Å": 2.77, "mean_Å": 2.98}, "W": {"count": 4, "shortest_Å": 2.59, "mean_Å": 2.64}}, "charge_e": 0.2, "volume_Å³": 14.1, "moment_μB": 0.0, "atoms_near": "N -1.07 -1.15 1.23; N 0.75 -0.81 -1.80; N 2.08 0.85 0.52; W -2.29 -1.14 -0.39; W 1.38 2.08 -0.83; W -0.63 0.55 -2.51; W 1.14 -2.39 -0.46; Ru -1.81 0.39 2.06; Ru 2.42 -0.78 1.44; N -0.91 -2.68 -0.80; N -0.64 2.66 -1.10; Ru -2.36 1.57 -0.85; Ru -0.52 2.80 0.94; Ru 0.16 -2.29 2.30; N 1.12 1.47 -2.94"}, "host_atoms_displaced_over_1_Å_at_the_start": {"W": 1}, "rise_in_the_cell's_pressure_on_insertion_GPa": 1.76, "estimated_change_at_a_relaxed_volume_eV": {"solution_energy": -0.06, "barrier": 0.01}, "at_the_top": {"neighbours": {"N": {"count": 2, "shortest_Å": 1.95, "mean_Å": 2.03}, "Ru": {"count": 7, "shortest_Å": 2.49, "mean_Å": 2.8}, "W": {"count": 3, "shortest_Å": 2.74, "mean_Å": 3.02}}, "charge_e": 0.27, "volume_Å³": 14.8, "moment_μB": 0.0, "atoms_near": "N -1.53 -1.20 -0.12; N 1.91 0.54 -0.73; Ru 2.16 -1.23 0.18; Ru -2.52 0.26 0.74; Ru -0.33 -2.46 0.98; W 0.82 1.57 -2.08; Ru -1.06 2.51 -0.29; Ru 1.75 2.20 0.33; N -1.79 1.96 1.52; W 0.59 -2.52 -1.70; Ru 1.79 0.39 2.53; Ru -0.64 -0.64 3.01; W -0.02 2.04 2.48; N 0.13 -1.07 -3.09; N -1.15 2.15 -2.42; W -2.80 -1.39 -1.65"}, "moving_most_across_the_top": "the guest", "at_the_end": {"neighbours": {"N": {"count": 1, "shortest_Å": 2.07, "mean_Å": 2.07}, "Ru": {"count": 7, "shortest_Å": 2.5, "mean_Å": 2.64}, "W": {"count": 2, "shortest_Å": 2.64, "mean_Å": 2.76}}, "charge_e": 0.01, "volume_Å³": 14.6, "moment_μB": 0.0}, "jump_Å": 2.11, "neighbours_left_behind": 6, "other_atoms_that_moved_over_1_Å": [], "band": [[0.0, 0.0], [0.1, 0.06], [0.8, 0.26], [1.4, 0.67], [1.9, 0.3], [2.0, 0.19], [2.0, 0.3], [2.0, 0.36], [2.0, 0.48], [2.1, 0.51], [2.1, 0.58]], "band's_warnings": ["neb_end_point"], "other_bands'_tops_eV": ["0.69", "1.80", "2.10 (unfinished)", "2.60 (unfinished)", "2.73 (unfinished)", "2.25 (unfinished)"], "moved_with_spin": false, "rise_in_the_cell's_pressure_from_start_to_top_GPa": -0.24}, "notes_on_the_results": {"doubts": ["The end lies under 0.05 eV below the top, on the band or in the single points, so the guest may fall straight back."]}}, {"cell": 2, "solution_energy_eV": {"r²SCAN": 1.13, "PBEsol": 1.0, "RPBE": 1.14}, "barrier_eV": {"r²SCAN": 1.36, "PBEsol": 1.44, "RPBE": 1.31}, "top_over_the_element_eV": {"r²SCAN": 2.49, "PBEsol": 2.44, "RPBE": 2.45}, "end_over_start_eV": {"r²SCAN": 0.66, "PBEsol": 0.53, "RPBE": 0.69}, "log10_of_the_hop's_rate_per_s": {"100 °C": {"r²SCAN": -5.4, "PBEsol": -6.6, "RPBE": -4.8, "spread": 1.8}, "400 °C": {"r²SCAN": 3.0, "PBEsol": 2.4, "RPBE": 3.4, "spread": 1.0}}, "in_r²SCAN": {"start's_distance_from_the_void_Å": 1.0, "at_the_start": {"neighbours": {"N": {"count": 3, "shortest_Å": 1.94, "mean_Å": 2.05}, "Ru": {"count": 7, "shortest_Å": 2.48, "mean_Å": 2.82}, "W": {"count": 3, "shortest_Å": 2.49, "mean_Å": 2.81}}, "charge_e": 0.41, "volume_Å³": 12.7, "moment_μB": 0.0, "atoms_near": "N 0.60 1.81 -0.34; N -1.45 -0.15 -1.46; N 0.19 -1.71 1.29; Ru 0.38 -2.33 -0.76; W -0.48 0.21 2.43; Ru 1.97 -0.81 1.59; Ru -2.63 -0.43 0.19; W -0.98 1.91 -1.74; Ru -1.80 1.90 1.02; Ru 2.62 -0.86 -1.02; Ru 1.79 2.03 1.23; N 0.82 0.95 -2.81; W -0.34 -0.68 -3.07; Ru 2.09 1.93 -1.49; W -1.65 -2.58 1.85"}, "host_atoms_displaced_over_1_Å_at_the_start": {}, "rise_in_the_cell's_pressure_on_insertion_GPa": 2.8, "estimated_change_at_a_relaxed_volume_eV": {"solution_energy": -0.14, "barrier": -0.02}, "at_the_top": {"neighbours": {"N": {"count": 2, "shortest_Å": 1.97, "mean_Å": 2.03}, "Ru": {"count": 6, "shortest_Å": 2.41, "mean_Å": 2.61}, "W": {"count": 2, "shortest_Å": 2.55, "mean_Å": 2.83}}, "charge_e": 0.26, "volume_Å³": 13.4, "moment_μB": 0.0}, "moving_most_across_the_top": "Ru, 2.7 Å from the guest", "at_the_end": {"neighbours": {"N": {"count": 1, "shortest_Å": 2.04, "mean_Å": 2.04}, "Ru": {"count": 7, "shortest_Å": 2.54, "mean_Å": 2.72}, "W": {"count": 3, "shortest_Å": 2.51, "mean_Å": 2.61}}, "charge_e": -0.09, "volume_Å³": 14.0, "moment_μB": 0.0}, "jump_Å": 2.4, "neighbours_left_behind": 7, "other_atoms_that_moved_over_1_Å": ["Ru 2.5"], "band": [[0.0, 0.0], [0.3, 0.65], [1.0, 1.2], [1.4, 1.38], [1.6, 1.11], [1.6, 1.33], [1.7, 0.84], [1.8, 0.9], [2.0, 0.9], [2.5, 0.52], [2.4, 0.57]], "band's_warnings": ["neb_end_point"], "other_bands'_tops_eV": ["1.59", "1.69 (unfinished)", "2.09 (unfinished)", "2.10 (unfinished)", "2.12 (unfinished)"], "moved_with_spin": false, "rise_in_the_cell's_pressure_from_start_to_top_GPa": 0.21}}, {"cell": 3, "doubts": ["Some of these results are doubtful; see the notes after them."], "solution_energy_eV": {"r²SCAN": 1.09, "PBEsol": 0.88, "RPBE": 1.29}, "barrier_eV": {"r²SCAN": 0.67, "PBEsol": 0.71, "RPBE": 0.55}, "top_over_the_element_eV": {"r²SCAN": 1.76, "PBEsol": 1.59, "RPBE": 1.84}, "end_over_start_eV": {"r²SCAN": 0.4, "PBEsol": 0.55, "RPBE": 0.27}, "log10_of_the_hop's_rate_per_s": {"100 °C": {"r²SCAN": 3.8, "PBEsol": 3.3, "RPBE": 5.5, "spread": 2.2}, "400 °C": {"r²SCAN": 8.1, "PBEsol": 7.8, "RPBE": 9.0, "spread": 1.2}}, "host_settled_by_eV": {"r²SCAN": 0.34}, "in_r²SCAN": {"start's_distance_from_the_void_Å": 0.8, "at_the_start": {"neighbours": {"N": {"count": 3, "shortest_Å": 2.09, "mean_Å": 2.16}, "Ru": {"count": 4, "shortest_Å": 2.68, "mean_Å": 2.75}, "W": {"count": 4, "shortest_Å": 2.63, "mean_Å": 2.84}}, "charge_e": 0.38, "volume_Å³": 14.4, "moment_μB": 0.0, "atoms_near": "N 1.80 -0.68 -0.82; N -1.62 1.32 0.30; N 0.81 1.97 -0.81; W -1.79 0.11 1.92; W 2.50 0.91 0.21; Ru 0.09 -2.13 1.62; Ru -2.46 0.03 -1.25; Ru 0.67 0.40 2.66; Ru 1.25 0.52 -2.45; N -0.83 0.01 -2.80; W 1.13 -2.66 -0.62; N 1.71 1.89 1.76; W -1.01 2.72 -1.11; N -2.33 -1.92 -0.86; N -1.87 -1.84 2.02; N 0.96 -2.30 -2.56"}, "host_atoms_displaced_over_1_Å_at_the_start": {"N": 1}, "rise_in_the_cell's_pressure_on_insertion_GPa": 0.75, "estimated_change_at_a_relaxed_volume_eV": {"solution_energy": -0.02, "barrier": -0.07}, "at_the_top": {"neighbours": {"N": {"count": 4, "shortest_Å": 1.94, "mean_Å": 2.23}, "Ru": {"count": 5, "shortest_Å": 2.58, "mean_Å": 2.85}, "W": {"count": 4, "shortest_Å": 2.51, "mean_Å": 3.14}}, "charge_e": 0.53, "volume_Å³": 14.6, "moment_μB": 0.0, "atoms_near": "N -1.82 -0.60 0.31; N -0.20 1.07 -1.73; N 1.56 -1.20 -1.38; N 2.47 0.37 0.31; W 1.80 -1.65 0.58; Ru -0.70 -2.46 0.35; Ru -2.25 1.32 0.27; Ru 1.78 1.69 -1.20; Ru 0.64 -1.00 2.72; W 0.75 -0.20 -2.97; N -1.19 2.63 1.56; Ru -2.93 -1.17 -1.16; N 1.28 3.10 0.33; W -2.05 1.08 -2.58; N -1.31 -0.66 3.18; W -1.24 1.31 3.02; Ru 0.75 -2.89 -1.98"}, "moving_most_across_the_top": "the guest", "at_the_end": {"neighbours": {"N": {"count": 3, "shortest_Å": 1.96, "mean_Å": 2.1}, "Ru": {"count": 6, "shortest_Å": 2.56, "mean_Å": 2.9}, "W": {"count": 3, "shortest_Å": 2.6, "mean_Å": 2.86}}, "charge_e": 0.44, "volume_Å³": 15.1, "moment_μB": 0.0}, "jump_Å": 2.19, "neighbours_left_behind": 7, "other_atoms_that_moved_over_1_Å": [], "band": [[0.0, 0.0], [0.4, 0.13], [0.8, 0.12], [1.1, 0.11], [1.3, 0.45], [1.7, 0.67], [2.4, 0.23], [2.2, 0.32]], "band's_warnings": ["neb_end_point"], "other_bands'_tops_eV": ["0.79", "0.79", "1.40 (unfinished)", "2.72 (unfinished)"], "moved_with_spin": false, "rise_in_the_cell's_pressure_from_start_to_top_GPa": 1.04}, "notes_on_the_results": {"doubts": ["The host settled by 0.3 eV around this guest, so its cell is no longer quite the one that other guests met."]}}, {"cell": 3, "solution_energy_eV": {"r²SCAN": -0.31, "PBEsol": -0.64, "RPBE": -0.21}, "barrier_eV": {"r²SCAN": 1.97, "PBEsol": 2.4, "RPBE": 1.89}, "top_over_the_element_eV": {"r²SCAN": 1.66, "PBEsol": 1.76, "RPBE": 1.69}, "end_over_start_eV": {"r²SCAN": 1.53, "PBEsol": 1.9, "RPBE": 1.5}, "log10_of_the_hop's_rate_per_s": {"100 °C": {"r²SCAN": -13.7, "PBEsol": -19.5, "RPBE": -12.7, "spread": 6.8}, "400 °C": {"r²SCAN": -1.6, "PBEsol": -4.8, "RPBE": -1.0, "spread": 3.8}}, "host_settled_in_another_run_by_eV": {"r²SCAN": 0.2}, "in_r²SCAN": {"start's_distance_from_the_void_Å": 0.3, "at_the_start": {"neighbours": {"N": {"count": 1, "shortest_Å": 2.1, "mean_Å": 2.1}, "Ru": {"count": 7, "shortest_Å": 2.57, "mean_Å": 2.72}, "W": {"count": 3, "shortest_Å": 2.52, "mean_Å": 2.74}}, "charge_e": -0.1, "volume_Å³": 15.0, "moment_μB": 0.0, "atoms_near": "N -1.39 1.58 0.04; W 1.10 -2.16 0.70; Ru 1.84 0.41 1.75; Ru -0.40 1.89 -1.71; Ru 2.54 -0.29 -0.77; Ru -0.12 2.12 1.66; Ru 0.51 -0.72 -2.59; Ru 1.69 2.16 -0.16; W -2.29 0.42 1.47; W -1.47 -2.42 -0.78; N -2.80 -0.95 0.10; Ru -0.25 -0.08 3.02; N -1.53 -1.27 -2.49; N -0.80 -2.97 1.12; N 2.20 -1.50 2.33"}, "host_atoms_displaced_over_1_Å_at_the_start": {"N": 3}, "rise_in_the_cell's_pressure_on_insertion_GPa": 0.84, "estimated_change_at_a_relaxed_volume_eV": {"solution_energy": -0.02, "barrier": -0.14}, "at_the_top": {"neighbours": {"Ru": {"count": 7, "shortest_Å": 2.45, "mean_Å": 2.81}, "W": {"count": 3, "shortest_Å": 2.24, "mean_Å": 2.82}}, "charge_e": -0.34, "volume_Å³": 16.6, "moment_μB": 0.0, "atoms_near": "W -0.17 -0.94 2.03; Ru -0.38 0.82 -2.27; Ru 2.06 1.39 -0.42; Ru 1.74 -1.27 -1.36; W -2.46 -1.06 -0.17; Ru 1.00 1.56 2.06; Ru -0.44 -2.79 -0.76; N -2.38 0.11 -1.91; N -2.03 -1.49 1.79; Ru -0.86 2.95 -0.87; Ru 1.44 -2.81 0.90; N 1.43 -0.07 3.21; W 3.40 -0.75 0.55"}, "moving_most_across_the_top": "the guest", "at_the_end": {"neighbours": {"Ru": {"count": 6, "shortest_Å": 2.42, "mean_Å": 2.64}, "W": {"count": 3, "shortest_Å": 2.29, "mean_Å": 2.67}}, "charge_e": -0.38, "volume_Å³": 16.1, "moment_μB": 0.0}, "jump_Å": 2.23, "neighbours_left_behind": 6, "other_atoms_that_moved_over_1_Å": ["W 1.1"], "band": [[0.0, 0.0], [0.1, 0.14], [0.4, 0.63], [0.8, 1.15], [1.2, 1.67], [1.7, 1.9], [2.1, 1.6], [2.2, 1.48]], "other_bands'_tops_eV": ["1.90", "1.90", "2.45 (unfinished)", "2.45 (unfinished)", "2.57 (unfinished)", "2.67 (unfinished)"], "moved_with_spin": false, "rise_in_the_cell's_pressure_from_start_to_top_GPa": 1.92}}], "run_times": ["a search for paths on the learned potential PET-MAD-S 1.6 (109 atoms): 3,498 s on 16 vCPUs (AMD EPYC).", "r²SCAN relaxations and elastic bands in our DFT code, for a guest in a void, 18 runs (109 atoms): 42 to 218 s each on one H200.", "searches for saddles and their ends with a learned potential, and not DFT, 9 runs (109 atoms): 88 to 195 s each on one shared H100.", "searches for lower electronic states, and single points in r²SCAN, PBEsol and RPBE, in our DFT code, 8 runs (108 to 109 atoms): 35 to 128 s each on one H200.", "a search for paths on the learned potential PET-MAD-S 1.6, 5 runs (109 atoms): 1,512 to 3,257 s each on 4 vCPUs (AMD EPYC, Intel Xeon).", "r²SCAN relaxations and elastic bands in our DFT code, for a guest in a void, 3 runs (109 atoms): 46 to 64 s each on one H100.", "searches for lower electronic states, and single points in r²SCAN, PBEsol and RPBE, in our DFT code, 3 runs (108 to 109 atoms): 42 to 106 s each on one H100.", "r²SCAN relaxation of an element's crystal in our DFT code (2 atoms): 12 s on 8 vCPUs (AMD EPYC).", "PBEsol relaxation of an element's crystal in our DFT code (2 atoms): 9 s on 8 vCPUs (AMD EPYC).", "RPBE relaxation of an element's crystal in our DFT code (2 atoms): 8 s on 8 vCPUs (AMD EPYC)."]}